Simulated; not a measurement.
{"material": "amorphous SiO₂/largely crystalline HfO₂ with an oxide layer of 50% Nb and 50% Y", "family": "dipole layers between amorphous silica and largely crystalline hafnia", "design": {"dopant": "Nb", "codopant": "Y", "share": 50}, "added_cations_1e14_per_cm2": {"Nb": 3.63, "Y": 3.63}, "method": "Learned potentials made this structure. NEP89 quenched the two films, and PET-MAD relaxed them, and then, with every mass set to 25 u, melted the middle of the stack at 5000 K, held it at 3200 K for 4.5 ps, cooled it to 1400 K in 9 ps and then to 100 K, and relaxed it. r²SCAN at 500 eV (PAW, Γ point, dipole correction) then relaxed it for up to 12 steps, towards 0.12 eV/Å. Atoms tagged 0 stayed where the potentials put them, and those tagged 2 moved as one body. The undoped stacks' and crystalline oxides' values were calculated beforehand in the DFT code, with the same PAW files. A threshold shift is the vacuum step of a blank, which is the same stack with a layer of HfO₂, less this stack's.", "check_against_measurements": "This method missed its check: for six elements, differences between mean shifts were 0.32 V off, where 0.25 was allowed and predicting no change gives 0.44. That supports a large change's direction, and not its size. The other quantities are unchecked. No measured shift was compared for Nb. Measured with Y alone, in other stacks: −0.14 V for 0.1 nm of its oxide, and −0.22 V for 0.7 nm (Zheng et al., IEEE Transactions on Electron Devices, 2022).", "limits": "There is no silicon channel, gate metal or fixed charge, and the layer was put at the interface by hand. The potentials have no explicit long-range electrostatics. PET-MAD's energies favour large dipoles more than r²SCAN's do, so it probably exaggerates differences between layers. The slab's free faces can set its gap. The melt's height is fixed by an assumed volume for each oxide, which the added thickness mostly repeats.", "note": "This is one small glass. Its step scatters from glass to glass by 0.6 to 1.2 V, depending on the layer, so only the mean of many is a prediction. A state's shares are as the DFT code divides it among the atoms, and another division would give other shares.", "zero_of_the_shifts": "The blank only adds HfO₂ to HfO₂, which should shift nothing, yet its vacuum step lies 0.26 ± 0.05 V from that of the stack with no layer, for an unknown cause. So the zero of these shifts is unsure by about that much, and those from the blank were mostly more negative than the measured ones. This layer's mean shift is negative from the blank and positive from the stack with no layer, so the calculation doesn't show which way it moves a threshold.", "threshold_shift_of_all_cells_V": {"mean": -0.158, "standard_error": 0.061, "cells": 126, "mean_from_the_stack_with_no_layer": 0.104}, "r2SCAN": {"vacuum_step_hafnia_less_silica_eV": -1.94, "slab_gap_eV": 3.267, "highest_filled_state_shares": {"O": 0.95, "Si": 0.03, "Hf": 0.0, "Y": 0.02, "Nb": 0.0}, "lowest_empty_state_shares": {"O": 0.32, "Si": 0.0, "Hf": 0.06, "Y": 0.01, "Nb": 0.62}, "threshold_shift_V": 0.163, "largest_force_left_eV_per_angstrom": 0.116, "dopants": {"Nb": {"effective_coordination_number": 4.64, "oxygen_bond_angstrom": 1.924, "share_of_its_oxygens_on_Si": 0.16, "share_of_its_oxygens_on_Hf": 0.53}, "Y": {"effective_coordination_number": 5.37, "oxygen_bond_angstrom": 2.279, "share_of_its_oxygens_on_Si": 0.14, "share_of_its_oxygens_on_Hf": 0.57}}, "Si_O_Si_bridges": 44, "oxygens_on_one_Si": 8, "O_O_bonds": 0}, "structure_from_the_learned_potentials": {"cell_angstrom": [10.5, 10.5, 30.0], "elements": "O O Si O Si Si Si O O O O Si O O O O O O O Si O Si O Si O Si Si O O Si O Si O O O O O Si O O Si O Si Si O O Si O O O O Si Si O O O Si O Si O O O O O O O O Si O Si Si O O O O O Hf O O Hf Hf Hf O O Hf O O O O O Hf O O Hf Hf Hf Hf O O O O O Hf O Hf O O O Hf O O O O O O O Hf Hf Hf Hf Hf O Hf Hf O O O O O O Hf O O Hf O O O Hf O O Hf O O O O O Y Nb O O Nb O O O O O O O O O Nb O Y Y Y O O Nb", "tags": "101011100100100101101010100100100100001110111010000001001110011101100010112121111111211222211212121111211221211222221111112121111111211112211111111111111111111111111111", "positions_angstrom": [[3.432, 1.464, 10.11], [4.858, 1.587, 7.693], [4.857, 6.781, 9.602], [4.294, 5.002, 6.771], [10.121, 1.068, 10.983], [3.618, 2.402, 11.433], [10.493, 6.809, 11.597], [9.667, 4.363, 6.176], [8.791, 8.791, 8.319], [3.144, 1.517, 12.757], [9.619, 6.216, 7.839], [8.195, 3.984, 6.796], [1.329, 5.877, 11.374], [8.882, 0.385, 5.224], [7.023, 5.058, 6.44], [9.869, 2.607, 10.405], [2.601, 3.229, 5.96], [5.197, 2.664, 11.461], [7.348, 1.942, 10.242], [2.325, 1.642, 6.06], [1.606, 5.552, 18.31], [7.65, 1.052, 6.07], [0.343, 8.049, 12.509], [9.894, 7.629, 8.575], [3.87, 5.678, 10.237], [5.708, 5.776, 7.028], [1.197, 8.036, 6.3], [6.423, 5.431, 12.759], [0.794, 8.129, 7.897], [0.125, 5.529, 6.745], [5.277, 7.914, 10.728], [8.999, 10.402, 8.325], [2.305, 1.253, 7.664], [3.669, 5.935, 12.718], [0.942, 1.291, 5.318], [7.701, 0.554, 7.622], [5.988, 5.991, 8.616], [3.509, 1.893, 8.57], [5.784, 0.011, 11.217], [5.512, 8.886, 13.283], [2.85, 5.354, 11.445], [0.524, 9.231, 5.447], [4.983, 9.18, 11.774], [2.257, 0.11, 12.398], [8.788, 0.695, 14.734], [8.339, 3.732, 8.393], [4.97, 5.429, 13.562], [3.242, 3.494, 8.58], [4.696, 9.592, 7.136], [5.389, 7.23, 6.366], [7.774, 2.646, 6.017], [4.857, 0.524, 6.435], [4.173, 8.086, 7.044], [7.917, 4.352, 10.923], [3.883, 7.493, 8.538], [3.593, 0.827, 5.452], [8.393, 3.173, 9.936], [3.374, 9.553, 11.841], [7.974, 5.006, 12.398], [1.544, 5.079, 7.405], [6.196, 0.616, 5.537], [9.355, 0.72, 12.319], [6.91, 1.664, 12.979], [10.009, 7.32, 10.138], [0.556, 6.672, 5.679], [9.451, 0.174, 9.819], [9.197, 6.06, 12.302], [10.387, 0.167, 5.804], [2.803, 8.039, 6.183], [2.924, 4.26, 7.175], [6.357, 1.512, 11.45], [10.269, 0.291, 7.415], [5.066, 2.791, 21.503], [8.528, 1.0, 21.981], [6.112, 4.537, 22.952], [0.736, 8.1, 20.712], [1.837, 6.284, 23.929], [3.114, 7.982, 19.867], [8.284, 0.918, 18.183], [1.434, 6.186, 20.223], [6.72, 6.471, 18.444], [8.958, 7.537, 16.239], [7.042, 6.833, 16.491], [8.511, 8.071, 21.969], [9.522, 1.035, 23.707], [4.805, 3.192, 18.076], [3.17, 1.114, 20.128], [6.11, 1.037, 22.959], [8.308, 2.785, 24.053], [3.167, 8.035, 23.89], [7.0, 6.29, 22.334], [8.12, 8.026, 14.44], [7.748, 4.686, 18.342], [1.838, 9.781, 23.932], [4.095, 8.026, 22.018], [7.001, 2.786, 22.334], [1.514, 2.838, 20.263], [8.306, 6.279, 24.049], [10.045, 2.878, 19.248], [5.095, 8.972, 16.706], [9.947, 6.286, 19.584], [7.504, 6.283, 20.362], [9.524, 4.535, 23.694], [8.314, 7.914, 18.297], [3.727, 1.407, 18.145], [3.163, 1.033, 23.88], [0.086, 2.777, 22.99], [2.58, 6.339, 22.054], [7.001, 9.787, 22.337], [8.469, 4.522, 21.98], [5.038, 6.288, 21.506], [8.306, 9.781, 24.06], [0.085, 6.283, 22.993], [0.084, 9.781, 23.002], [6.11, 8.037, 22.961], [0.798, 4.53, 24.766], [4.108, 4.536, 22.058], [4.114, 1.046, 22.04], [6.814, 9.715, 18.28], [9.0, 4.52, 20.02], [3.39, 4.636, 18.141], [4.651, 6.217, 18.01], [9.523, 8.035, 23.702], [9.275, 8.15, 20.069], [3.165, 4.537, 23.878], [3.113, 4.568, 20.196], [3.306, 1.384, 16.03], [2.584, 9.761, 22.001], [10.242, 9.193, 15.862], [7.669, 2.706, 20.3], [6.151, 8.13, 15.035], [5.062, 9.788, 21.493], [0.797, 1.035, 24.776], [9.197, 1.089, 20.042], [0.658, 1.054, 20.737], [5.13, 6.482, 14.757], [10.218, 9.832, 19.258], [1.836, 2.782, 23.927], [0.796, 8.03, 24.774], [5.741, 8.211, 19.061], [1.691, 9.827, 20.08], [0.541, 4.494, 20.898], [7.73, 9.84, 20.24], [2.601, 2.785, 22.077], [1.275, 3.075, 14.599], [2.779, 9.974, 18.188], [1.895, 9.857, 15.961], [9.336, 0.542, 16.547], [2.622, 7.832, 16.725], [4.481, 3.915, 14.037], [3.034, 2.931, 14.893], [2.184, 2.82, 18.354], [7.715, 9.642, 16.5], [6.492, 2.566, 15.654], [0.596, 0.902, 16.861], [5.616, 0.782, 18.355], [2.739, 3.732, 11.514], [2.794, 4.237, 16.213], [1.555, 10.195, 13.797], [9.975, 5.896, 16.163], [7.828, 2.375, 14.467], [8.395, 3.966, 13.608], [9.716, 9.481, 13.52], [0.394, 4.052, 16.581], [6.939, 2.72, 17.859], [9.048, 2.592, 16.268], [1.185, 0.607, 11.261], [3.868, 8.11, 17.995]]}, "structure_after_r2SCAN": {"cell_angstrom": [10.5, 10.5, 30.0], "elements": "O O Si O Si Si Si O O O O Si O O O O O O O Si O Si O Si O Si Si O O Si O Si O O O O O Si O O Si O Si Si O O Si O O O O Si Si O O O Si O Si O O O O O O O O Si O Si Si O O O O O Hf O O Hf Hf Hf O O Hf O O O O O Hf O O Hf Hf Hf Hf O O O O O Hf O Hf O O O Hf O O O O O O O Hf Hf Hf Hf Hf O Hf Hf O O O O O O Hf O O Hf O O O Hf O O Hf O O O O O Y Nb O O Nb O O O O O O O O O Nb O Y Y Y O O Nb", "tags": "101011100100100101101010100100100100001110111010000001001110011101100010112121111111211222211212121111211221211222221111112121111111211112211111111111111111111111111111", "positions_angstrom": [[3.484, 1.476, 10.11], [4.858, 1.587, 7.693], [4.878, 6.786, 9.587], [4.294, 5.002, 6.771], [10.216, 1.077, 10.926], [3.727, 2.423, 11.41], [10.567, 6.813, 11.576], [9.667, 4.363, 6.176], [8.791, 8.791, 8.319], [3.269, 1.521, 12.725], [9.619, 6.216, 7.839], [8.195, 3.984, 6.796], [1.384, 5.852, 11.373], [8.882, 0.385, 5.224], [7.023, 5.058, 6.44], [9.975, 2.6, 10.31], [2.601, 3.229, 5.96], [5.305, 2.664, 11.406], [7.455, 1.923, 10.226], [2.325, 1.642, 6.06], [1.927, 5.698, 18.223], [7.65, 1.052, 6.07], [0.473, 8.056, 12.46], [9.894, 7.629, 8.575], [3.907, 5.688, 10.241], [5.708, 5.776, 7.028], [1.197, 8.036, 6.3], [6.51, 5.495, 12.66], [0.794, 8.129, 7.897], [0.125, 5.529, 6.745], [5.348, 7.912, 10.692], [8.999, 10.402, 8.325], [2.305, 1.253, 7.664], [3.744, 5.953, 12.73], [0.942, 1.291, 5.318], [7.701, 0.554, 7.622], [5.988, 5.991, 8.616], [3.509, 1.893, 8.57], [5.885, -0.002, 11.175], [5.627, 8.863, 13.228], [2.913, 5.365, 11.462], [0.524, 9.231, 5.447], [5.083, 9.174, 11.73], [2.376, 0.127, 12.34], [9.015, 0.75, 14.672], [8.339, 3.732, 8.393], [5.088, 5.446, 13.51], [3.242, 3.494, 8.58], [4.696, 9.592, 7.136], [5.389, 7.23, 6.366], [7.774, 2.646, 6.017], [4.857, 0.524, 6.435], [4.173, 8.086, 7.044], [8.035, 4.336, 10.912], [3.883, 7.493, 8.538], [3.593, 0.827, 5.452], [8.478, 3.162, 9.911], [3.48, 9.556, 11.799], [8.057, 5.031, 12.36], [1.544, 5.079, 7.405], [6.196, 0.616, 5.537], [9.459, 0.784, 12.28], [7.003, 1.631, 12.945], [10.041, 7.316, 10.132], [0.556, 6.672, 5.679], [9.506, 0.148, 9.812], [9.276, 6.084, 12.295], [10.387, 0.167, 5.804], [2.803, 8.039, 6.183], [2.924, 4.26, 7.175], [6.451, 1.497, 11.416], [10.269, 0.291, 7.415], [5.382, 2.89, 21.4], [8.839, 1.091, 21.883], [6.423, 4.636, 22.852], [1.035, 8.197, 20.627], [2.148, 6.382, 23.828], [3.424, 8.088, 19.8], [8.559, 1.003, 18.127], [1.743, 6.28, 20.136], [6.983, 6.535, 18.373], [9.194, 7.592, 16.158], [7.275, 6.89, 16.423], [8.825, 8.161, 21.874], [9.834, 1.134, 23.606], [5.076, 3.268, 17.979], [3.472, 1.213, 20.024], [6.422, 1.135, 22.859], [8.62, 2.883, 23.953], [3.478, 8.134, 23.79], [7.311, 6.388, 22.233], [8.308, 8.094, 14.375], [8.029, 4.767, 18.269], [2.149, 9.879, 23.832], [4.409, 8.126, 21.915], [7.312, 2.885, 22.234], [1.828, 2.932, 20.168], [8.618, 6.378, 23.949], [10.352, 2.977, 19.132], [5.41, 9.044, 16.625], [10.26, 6.378, 19.505], [7.822, 6.374, 20.274], [9.835, 4.634, 23.593], [8.596, 7.96, 18.211], [4.012, 1.491, 18.038], [3.474, 1.132, 23.779], [0.397, 2.876, 22.89], [2.899, 6.425, 21.958], [7.312, 9.886, 22.237], [8.78, 4.623, 21.886], [5.354, 6.384, 21.398], [8.617, 9.88, 23.959], [0.396, 6.381, 22.893], [0.396, 9.88, 22.901], [6.421, 8.136, 22.86], [1.109, 4.629, 24.666], [4.415, 4.635, 21.954], [4.424, 1.147, 21.942], [7.104, 9.798, 18.216], [9.306, 4.623, 19.926], [3.66, 4.715, 18.006], [4.922, 6.297, 17.961], [9.834, 8.134, 23.602], [9.575, 8.234, 19.971], [3.476, 4.636, 23.778], [3.415, 4.644, 20.082], [3.535, 1.406, 15.941], [2.895, 9.866, 21.906], [10.485, 9.231, 15.79], [7.987, 2.801, 20.217], [6.344, 8.114, 14.952], [5.375, 9.889, 21.397], [1.108, 1.134, 24.675], [9.509, 1.192, 19.949], [0.957, 1.149, 20.649], [5.304, 6.462, 14.731], [10.515, 9.922, 19.161], [2.148, 2.881, 23.826], [1.107, 8.128, 24.673], [6.023, 8.293, 18.98], [1.986, 9.917, 19.995], [0.844, 4.58, 20.803], [8.029, 9.917, 20.158], [2.918, 2.879, 21.98], [1.438, 3.062, 14.555], [3.049, 10.041, 18.109], [2.124, 9.891, 15.886], [9.581, 0.611, 16.477], [2.962, 7.915, 16.606], [4.665, 3.912, 13.952], [3.207, 2.926, 14.796], [2.458, 2.899, 18.252], [8.043, 9.707, 16.467], [6.668, 2.504, 15.614], [0.844, 0.958, 16.782], [5.891, 0.851, 18.268], [2.842, 3.742, 11.548], [3.015, 4.254, 16.106], [1.693, 10.22, 13.745], [10.192, 5.933, 16.114], [7.966, 2.364, 14.39], [8.443, 4.0, 13.582], [9.896, 9.529, 13.454], [0.604, 4.072, 16.508], [7.213, 2.8, 17.778], [9.237, 2.645, 16.201], [1.276, 0.59, 11.22], [4.168, 8.209, 17.913]]}, "run_times": ["melt and quench of 2 cells with the learned potential PET-MAD, 64 runs (168 atoms): 2,430 to 6,181 s each on 4 vCPUs (AMD EPYC, Intel Xeon).", "r²SCAN relaxation, 128 runs (168 atoms): 105 to 1,023 s each on 16 vCPUs (AMD EPYC, Intel Xeon).", "HSE06 single point, 4 runs (168 atoms): 433 to 1,474 s each on 16 vCPUs (AMD EPYC, Intel Xeon)."]}